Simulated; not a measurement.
{"property": "capture of carriers at a defect's level", "host": "anatase TiO₂", "formula": "TiO2", "space_group": "I4_1/amd", "defect": "Mg on a site of Ti", "symbol": "Mg_Ti", "level": "(-1/-2)", "series": ["Capture at the levels of Mg_Ti in anatase TiO₂", "Capture at the (-1/-2) level of Mg_Ti in anatase TiO₂, alone and with a neighbouring defect", "Capture at the (-1/-2) level of defects on a site of Ti in anatase TiO₂", "Capture at the (-1/-2) level of Mg on a cation's site, in several hosts"], "method": "Every value is calculated by DFT, and not measured, in our plane-wave PAW DFT code. Each is under its method's name: the screened hybrid HSE06; DD-r²SCAN, which is r²SCAN with a share of 1/ε∞ = 0.166 of unscreened exact exchange; the middle-range hybrid HISS; or plain r²SCAN, whose gap is too narrow. The cell has 162 sites, on r²SCAN's lattice, with one mean-value k-point and smooth cutoffs centred on 510 eV (HSE06 and HISS) and 540 eV (DD-r²SCAN and r²SCAN). Each charge's start came from a search of many sites, shapes and spins in r²SCAN and HSE06, on an earlier build. HSE06 relaxed those starts. To find two states that a downhill path joins, one charge's structure is then given the other charge and relaxed. Each method relaxed both states at those spins, and followed each along the line through the minima, with closed shells kept unpolarised. Lower electronic states were searched for at both minima's structures, and not at the other points. The points take a looser SCF tolerance than the default, which moved a test's energy by under 0.2 meV. Where the carrier leaves its orbital on the defect, the difference of the two curves is extended as a straight line. Levels have Kumagai and Oba's correction (Phys. Rev. B 89, 195205), and count from that method's own band edges. The ions beyond the cell are added, as a second vibration that a point charge displaces, to the relaxation energies, Huang–Rhys factors, light, barriers and cross-sections. Cross-sections follow Alkauskas, Yan and Van de Walle (Phys. Rev. B 90, 075202), on each method's anharmonic curves. All take HSE06's electron–phonon coupling with the bands within 26 meV of the edge, uncorrected for the cell's charge, and a point charge's Sommerfeld factor at HSE06's harmonic mean mass. That analysis is by our own code. There is no spin–orbit coupling, dispersion term, vibrational entropy or narrowing of the gap by vibrations.", "lab_check": {"result": "This kind missed most of the marks that were set before it was compared with measurements. Only its levels passed. The figures are HSE06's, mostly for Si, Ge and GaN, and no gate oxide or silicon nitride was checked.", "levels": "Passed in HSE06 and DD-r²SCAN, and missed in the other two. 55 of 57 were found, and missed by 0.13 eV on average (10% of the gap), and by up to 0.67. DD-r²SCAN's missed by 0.13, HISS's by 0.18 and r²SCAN's by 0.28. Differences within a host missed by 0.14 eV, which is 90% of their mean size, though those over 0.2 eV had the right sign in 93% of pairs. The only three in oxides (Ga₂O₃ and ZnO) were all about 0.4 eV too shallow (34 to 71% of their depth). HSE06's gaps of GaN and AlN are 8% too narrow, and the other hybrids' 5 to 16% too wide. Oxides' gaps may be further off.", "relaxation_energies": "Missed. 20 were too large by 0.17 eV on average (53% of the measured mean), as an offset and not a factor, and the other hybrids' were larger still. In GaN about 0.07 eV of that comes from how the measured ones are defined. Changes within a host were good to 28%, and those over 0.1 eV had the right sign in 96% of pairs. Ten phonon energies were 37% too low, largely as they leave out the ions beyond the cell.", "light": "Missed. All 16 energies were too low, by 0.45 eV on average (17%; DD-r²SCAN's missed by 12% and HISS's by 11%) and by up to 1.3 in ZnO, though changes over 0.2 eV within a host all had the right sign. Ten widths in GaN were within 11% on average, but their order was unreliable.", "cross_sections": "Missed badly. 30 of 44 got a value. The 16 that release under three times their relaxation energy were off by a median factor of 10, and by up to 10⁵. The other 14 were off by a median factor of about 6,000, and by up to 10¹⁰ or more, nearly all too low, as were all 7 at attractive centres.", "barriers": "Missed. The cross-sections' own had a value for only 11, which missed by 0.02 eV on average, or as much as their size. Of the 16 classical barriers on the curves, 8 were under 0.1 eV, and the rest were 0.12 to 2.3 eV. So a high barrier or a small cross-section here doesn't show that the real capture is slow."}, "known_error": "A random sample, of 69 levels of 25 defects, was repeated in HSE06 in a cell about twice as large, at one k-point. In gaps over 2 eV the levels moved by 0.3% of the gap on average, the relaxation energies by 1.5% of their mean and the barriers by 5% of theirs. In narrower gaps those were 1.3%, 7% and 27%, the last mostly in a few cases. Cross-sections typically moved under twofold, but at worst by over 10⁵ (in Ge). By the later, fuller set of those repeats, about one in nine distances between the minima, and one in seven Huang–Rhys factors, moved by 10% or more. Searching 26 crossings in all coordinates changed their barriers by about 20% of their mean, and lowered 5 by over 0.1 eV. In a small cell, VASP's HSE06 repeated 172 sums of the two relaxation energies to 0.3% of their mean in the wider gaps, and to 0.5% in the narrower. In one more it ended in another electronic state, and was 55% higher. A barrier that rests on an extended curve is rough. Searching 61 defects again, with three times the random moves, found a lower state at 7 of their 183 stable charges (4%).", "definitions": "Q is the mass-weighted distance along the straight line from the higher charge's minimum (x = 0) to the lower's (x = 1). A charge's relaxation energy is its energy at the other's structure above its own minimum. Its phonon energy is from the cell's curvature along Q about that minimum, and its Huang–Rhys factor counts the phonons in its relaxation. A barrier on the curves is the least classical energy at which the two states meet, with the carrier at its band's edge. Tunnelling or a crossing off the line can make a real activation energy far lower, and a repulsive centre's field adds to it. Marcus's is (released − λ)²/4λ, for the mean relaxation energy λ, where the two are within twofold. A capture is inverted if it releases more than the final charge's relaxation energy. Light's energies are vertical ones, between the level and that band's edge. They're given where they lie in the gap and both charges keep the carrier on the defect, and don't show that it glows. A width is at half height, for a Gaussian. It takes one vibration along the line for all those in the cell, and so is narrower than they would give wherever soft and stiff ones both take part. A cross-section is for direct capture by many phonons alone, into one final structure, and is the coefficient over √(3kT/m), with the density-of-states mass. It leaves out capture through excited or hydrogen-like states, other vibrations, Auger capture and light, so a real one can be far larger. The carrier is taken to be in its band, though many oxides trap holes by themselves. A host's atom between the sites, with an empty site beside it, has sometimes just swung aside by about 1 Å, with its bonds whole. A small v is a vacancy.", "notes_with_values_in_HSE06_unless_they_name_another_method": ["In this host HSE06 traps a hole with no defect, about 0.51 eV from its band's edge. So a defect binds one only by as much as its level is deeper than that.", "Some of these results are doubtful; see the notes after them."], "band_gap_eV": {"HSE06": 3.68, "DD-r²SCAN": 3.97, "HISS": 4.47, "r²SCAN": 2.52}, "level_above_valence_band_eV": {"HSE06": 0.96, "DD-r²SCAN": 1.15, "HISS": 1.57, "r²SCAN": 0.23}, "distance_between_the_minima_u½Å": {"HSE06": 2.63, "DD-r²SCAN": 2.61, "HISS": 2.75, "r²SCAN": 2.24}, "longest_move_of_an_atom_Å": {"HSE06": 0.22, "DD-r²SCAN": 0.22, "HISS": 0.24, "r²SCAN": 0.18}, "part_of_each_relaxation_energy_from_ions_beyond_the_cell_eV": 0.24, "states": [{"charge": -1, "net_spin_μB": 1, "structure_in_HSE06": "One Mg lies on a 6-fold site of Ti, with 6 O at 2.01 to 2.17 Å.", "relaxation_is_a_rough_one_from_an_extended_curve_in": "HSE06, DD-r²SCAN and r²SCAN", "relaxation_energy_eV": {"HSE06": 1.26, "DD-r²SCAN": 1.31, "HISS": 1.63, "r²SCAN": 0.83}, "phonon_energy_meV": {"HSE06": 38, "DD-r²SCAN": 39, "HISS": 40, "r²SCAN": 35}, "Huang_Rhys_factor": {"HSE06": 29.0, "DD-r²SCAN": 30.0, "HISS": 37.0, "r²SCAN": 20.0}}, {"charge": -2, "net_spin_μB": 0, "structure_in_HSE06": "One Mg lies on a 6-fold site of Ti, with 6 O at 2.02 to 2.11 Å.", "relaxation_energy_eV": {"HSE06": 1.58, "DD-r²SCAN": 1.59, "HISS": 1.77, "r²SCAN": 1.25}, "phonon_energy_meV": {"HSE06": 44, "DD-r²SCAN": 45, "HISS": 45, "r²SCAN": 44}, "Huang_Rhys_factor": {"HSE06": 33.0, "DD-r²SCAN": 33.0, "HISS": 36.0, "r²SCAN": 25.0}}], "electron_capture": {"reaction": "Mg_Ti(-1) + e⁻ → Mg_Ti(-2)", "centre": "repulsive", "energy_released_eV": {"HSE06": 2.72, "DD-r²SCAN": 2.82, "HISS": 2.89, "r²SCAN": 2.29}, "Marcus's_barrier_eV": {"HSE06": 0.3, "DD-r²SCAN": 0.32, "HISS": 0.21, "r²SCAN": 0.37}, "emitted_light_eV": {"HSE06": 1.13, "DD-r²SCAN": 1.22, "HISS": 1.12, "r²SCAN": 1.04}, "its_width_at_0_K_eV": {"HSE06": 0.64, "DD-r²SCAN": 0.64, "HISS": 0.66, "r²SCAN": 0.61}, "doubts_on_the_cross_section": "The coupling along the line is very weak, as it is where symmetry forbids it, so other vibrations, or a band just past the edge, may carry the capture.", "direct_multiphonon_cross_section_at_300_K_cm²": {"HSE06": 1.8e-21, "DD-r²SCAN": 8.3e-22, "HISS": 2.4e-21, "r²SCAN": 3.1e-21}, "its_range_among_the_hybrids_in_decades": 0.5, "in_HSE06": {"coupling_eV_per_u½Å": 0.0014, "coupling_taken_at": "Mg_Ti(-1)", "Sommerfeld_factor_at_300_K": 0.28, "coefficient_at_300_K_cm³_per_s": 2.2e-14, "cross_section_cm²": {"150 K": 4.1e-22, "450 K": 5.7e-21}, "its_activation_energy_near_300_K_eV": 0.07}}, "hole_capture": {"reaction": "Mg_Ti(-2) + h⁺ → Mg_Ti(-1)", "centre": "attractive", "energy_released_eV": {"HSE06": 0.96, "DD-r²SCAN": 1.15, "HISS": 1.57, "r²SCAN": 0.23}, "barrier_rests_on_an_extended_curve_in": "HSE06, DD-r²SCAN, HISS and r²SCAN", "barrier_on_the_curves_eV": {"HSE06": 0.02, "DD-r²SCAN": 0.01, "HISS": 0.0}, "Marcus's_barrier_eV": {"HSE06": 0.04, "DD-r²SCAN": 0.02, "HISS": 0.0, "r²SCAN": 0.16}, "absorbed_light_that_frees_the_carrier_eV": {"HSE06": 2.54, "DD-r²SCAN": 2.75, "HISS": 3.35, "r²SCAN": 1.49}, "doubts_on_the_cross_section": "A value over 2.9e-14 cm² passes what s-wave scattering allows at 300 K, so it only shows that the capture is very fast.", "direct_multiphonon_cross_section_at_300_K_cm²": {"HSE06": 5.3e-14, "DD-r²SCAN": 9.3e-14, "HISS": 9.7e-14, "r²SCAN": 1.1e-15}, "its_range_among_the_hybrids_in_decades": 0.3, "in_HSE06": {"coupling_eV_per_u½Å": 0.027, "coupling_taken_at": "Mg_Ti(-1)", "Sommerfeld_factor_at_300_K": 8.1, "coefficient_at_300_K_cm³_per_s": 5.1e-07, "cross_section_cm²": {"150 K": 1.1e-13, "450 K": 3.6e-14}, "its_activation_energy_near_300_K_eV": -0.03}}, "agreement_between_methods": {"the_level_lies": {"in the gap's lower half": "HSE06, DD-r²SCAN, HISS and r²SCAN"}, "the_lower_barrier_on_the_curves_is": {"the hole's": "HSE06, DD-r²SCAN, HISS and r²SCAN"}, "the_electron's_capture_is": {"inverted": "HSE06, DD-r²SCAN, HISS and r²SCAN"}, "the_hole's_capture_is": {"not inverted": "HSE06, DD-r²SCAN, HISS and r²SCAN"}, "range_of_λ_among_the_hybrids_as_percent_of_its_mean": 18}, "atoms_in_HSE06": {"orbital_that_takes_the_carrier": "By Löwdin's projections at x = 0.5 and one k-point, which can make like atoms differ, it has 67% on O6 (mostly p), and 2% on the half of the atoms that is furthest from the defect.", "bonds_and_near_distances_that_change_most_Å_from_-1_to_-2": ["O6–Ti2 2.069 → 1.855", "Ti1–O6 2.069 → 1.862", "Ti2–O11 1.836 → 2.012", "O12–Ti1 1.840 → 2.010", "Ti4–O13 1.887 → 1.966", "Ti3–O14 1.889 → 1.968"], "columns": "atom | place at x = 0, in Å from the defect's middle | move to x = 1, in Å | moments at x = 0 and 1, in μB | Bader charges likewise", "nearest_atoms": ["Mg1 | 0.00 0.00 0.00 | 0.00 0.00 -0.01 | 0.01 0.00 | 1.76 1.76", "O1 | 0.00 -1.96 -0.46 | 0.00 -0.01 -0.01 | 0.00 0.00 | -1.24 -1.24", "O2 | 0.00 1.96 -0.46 | 0.00 0.01 -0.01 | 0.00 0.00 | -1.24 -1.24", "O3 | -1.98 0.00 0.50 | 0.02 0.00 -0.03 | 0.00 0.00 | -1.24 -1.24", "O4 | 1.98 0.00 0.50 | -0.02 0.00 -0.04 | 0.01 0.00 | -1.24 -1.24", "O5 | 0.00 0.00 -2.10 | 0.00 0.00 -0.01 | 0.00 0.00 | -1.24 -1.24", "O6 | 0.00 0.00 2.17 | 0.00 0.00 -0.07 | 0.83 0.00 | -0.80 -1.24", "Ti1 | -2.06 0.00 2.39 | 0.22 -0.01 -0.03 | 0.00 0.00 | 2.42 2.44", "Ti2 | 2.06 0.00 2.39 | -0.22 0.00 -0.03 | 0.00 0.00 | 2.42 2.44", "O7 | -1.85 -1.86 2.80 | -0.05 -0.02 0.02 | 0.04 0.00 | -1.23 -1.23", "O8 | -1.85 1.87 2.79 | -0.05 0.02 0.02 | 0.04 0.00 | -1.23 -1.23", "O9 | 1.85 1.87 2.80 | 0.05 0.02 0.01 | 0.04 0.00 | -1.23 -1.23", "O10 | 1.86 -1.87 2.80 | 0.05 -0.02 0.01 | 0.03 0.00 | -1.23 -1.23", "O11 | 3.86 0.00 2.03 | -0.04 0.00 -0.03 | 0.00 0.00 | -1.22 -1.23", "O12 | -3.86 0.00 2.03 | 0.04 0.00 -0.02 | 0.00 0.00 | -1.22 -1.23", "Ti3 | 5.75 0.00 2.41 | -0.10 0.00 -0.02 | 0.00 0.00 | 2.45 2.44", "Ti4 | -5.75 0.01 2.40 | 0.10 -0.01 -0.01 | 0.00 0.00 | 2.45 2.44", "O13 | -7.59 0.00 1.98 | 0.02 0.00 0.00 | 0.00 0.00 | -1.23 -1.23", "O14 | 7.59 -0.01 1.98 | -0.02 0.00 -0.01 | 0.00 0.00 | -1.23 -1.23"]}, "curves_in_HSE06": {"columns": "x | Q in u½Å | the cell's energy in eV above its own minimum, of Mg_Ti(-1) | of Mg_Ti(-2). Brackets mark a point that the curve leaves out, as one charge's electrons are changing their state there or before it, and a dash one that wasn't obtained.", "points": ["-1.35 | -3.56 | 2.628 | 6.617", "-1.02 | -2.69 | 1.422 | 4.969", "-0.69 | -1.81 | 0.616 | 3.541", "-0.35 | -0.92 | 0.152 | 2.332", "0.00 | 0.00 | 0.000 | 1.340", "0.25 | 0.66 | 0.073 | 0.784", "0.50 | 1.32 | 0.281 | 0.364", "0.75 | 1.97 | 0.591 | 0.096", "1.00 | 2.63 | (0.884) | 0.000", "1.31 | 3.44 | (1.028) | 0.163", "1.58 | 4.16 | – | 0.625", "1.85 | 4.87 | – | 1.426", "2.11 | 5.57 | – | 2.630"]}, "host_crystal": {"primitive_cell_Å": ["-3.7775 0.0000 0.0000", "0.0000 -3.7775 0.0000", "1.8888 1.8888 4.7904"], "supercell_matrix": [[2, -1, 2], [1, -2, -2], [4, 1, 1]], "nearest_image_Å": 12.8, "means_over_directions_in_r²SCAN": {"optical_permittivity": 6.02, "static_permittivity": 47.8, "mean_longitudinal_optical_phonon_meV": 100}, "masses_of_one_band_and_valley_in_HSE06": {"electron": {"density_of_states": 0.86, "harmonic_mean": 0.61}, "hole": {"density_of_states": 1.5, "harmonic_mean": 1.4}}}, "notes_on_the_results": {"notes_with_values_in_HSE06_unless_they_name_another_method": ["Mg_Ti(-1) is never the lowest charge (a negative U), by at least 0.18 eV: 0 and -2 are equal at 1.14 eV from the valence band's edge.", "In HISS the curves leave out one or more points at or between the minima, from where the energy or slope breaks from their trend, so barriers beyond that are less sure."]}, "run_times": ["HSE06 relaxation and search for lower electronic states in our DFT code, 3 runs (162 atoms): 27 to 28 s each on one H100.", "HSE06 in our DFT code: both charges' relaxations, the points of both curves, and the searches for lower electronic states (162 atoms): 214 s on one H100.", "HSE06 relaxation of the perfect supercell, and band edges in the primitive cell, in our DFT code (162 atoms): 15 s on one H100.", "HSE06 electron–phonon couplings with the band edges in our DFT code (162 atoms): 128 s on one H100.", "DD-r²SCAN in our DFT code: both charges' relaxations, the points of both curves, and the searches for lower electronic states (162 atoms): 259 s on one H100.", "DD-r²SCAN relaxation of the perfect supercell, and band edges in the primitive cell, in our DFT code (162 atoms): 18 s on one H100.", "HISS in our DFT code: both charges' relaxations, the points of both curves, and the searches for lower electronic states (162 atoms): 240 s on one H100.", "HISS relaxation of the perfect supercell, and band edges in the primitive cell, in our DFT code (162 atoms): 43 s on one H100.", "r²SCAN in our DFT code: both charges' relaxations, the points of both curves, and the searches for lower electronic states (162 atoms): 1,321 s on 32 vCPUs (Intel Xeon).", "r²SCAN relaxation of the perfect supercell, and band edges in the primitive cell, in our DFT code (162 atoms): 27 s on 32 vCPUs (AMD EPYC 9755)."]}